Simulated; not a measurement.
{"formula": "Y3AuZn3", "space_group": "Imm2", "property": "relaxed structure and formation energy", "method": {"name": "r²SCAN", "program": "our DFT code", "known_error": "On alloys and other crystals with few anions or none in our tests, it missed measured formation enthalpies by 0.05 eV per atom and volumes by 1.5% on average. Its competing phases and elements may have used any of our builds. Put on one zero, their energies agreed within 0.13 meV per atom in nine of ten, but about one magnetic run in fifty ended in another state."}, "notes": ["A learned potential took the relaxation's first steps, and DFT finished it. No distortion of lower symmetry was looked for, except any that an order of spins or orbitals brings, so the crystal may be unstable against one.", "The values with spin–orbit coupling rest on a further run, with no atom moved and the spins started along c. All the others leave it out. In our tests on six compounds, our DFT code and VASP differed by 0.01 eV per atom on average in the coupling's effect on the formation energy.", "The hull is built from a list of measured and predicted phases of these elements, in the same method. Most of those were relaxed by a learned potential and then loosely by DFT, which in a few left the potential's cell as it was.", "In our tests the cohesive energies of 22 transition metals missed by 0.4 eV per atom on average, and a compound carries its elements' errors in proportion.", "The states at the Fermi level are averaged over about 0.1 eV.", "A label such as Y1 counts that element's sites, in the structure's order.", "The formation energy is relative to hcp Y (ferromagnetic in r²SCAN, unlike the real metal; the moments lower that metal by about 40 meV per Y atom), fcc Au and hcp Zn.", "Our list of phases has no other structure of this formula, so none was compared."], "caution": "Some of these results are doubtful; see the notes after them.", "values": {"formation_energy_eV_per_atom": -0.516, "energy_above_hull_meV_per_atom": 63, "cohesive_energy_eV_per_atom": 3.4, "band_gap_eV": 0.0, "states_at_fermi_level_per_eV_per_atom": 0.72, "unenhanced_sommerfeld_coefficient_mJ_per_K2_per_mol_of_atoms": 1.7, "density_g_per_cm3": 7.0, "volume_Å3_per_atom": 22.37, "magnetic_order": "ferromagnetic", "kind_of_order_is_decided_in_this_method": false, "net_moment_μB_per_formula_unit": 0.79, "formation_energy_with_spin_orbit_eV_per_atom": -0.529, "band_gap_with_spin_orbit_eV": 0.0, "states_at_fermi_level_with_spin_orbit_per_eV_per_atom": 0.73, "dimensions_of_bonding": 3, "is_polar": true, "nearest_neighbours_Å": {"Au–Zn": 2.57, "Zn–Zn": 2.57, "Y–Zn": 3.0, "Y–Au": 3.03}, "neighbours": {"Y1": "5 Zn (4 at 3.00 and 1 at 3.33 Å), 2 Au at 3.03 Å and 6 Y (4 at 3.68 and 2 at 3.70 Å)", "Y2": "7 Zn (2 at 3.00, 4 at 3.05 and 1 at 3.17 Å) and 6 Y (4 at 3.68 and 2 at 3.70 Å)", "Y3": "4 Au at 3.11 Å, 8 Zn (4 at 3.18, 2 at 3.28 and 2 at 3.29 Å) and 2 Y at 3.70 Å", "Au": "3 Zn (1 at 2.57 and 2 at 2.67 Å) and 6 Y (2 at 3.03 and 4 at 3.11 Å)", "Zn1": "2 Au at 2.67 Å (110° apart) and 7 Y (4 at 3.00, 1 at 3.17 and 2 at 3.29 Å)", "Zn2": "2 Zn at 2.57 Å (117° apart) and 7 Y (4 at 3.05, 2 at 3.28 and 1 at 3.33 Å)", "Zn3": "2 Zn at 2.57 Å, 1 Au at 2.57 Å and 6 Y (2 at 3.00 and 4 at 3.18 Å)"}, "shortest_distances_of_other_pairs_Å": {"Au–Au": 3.7}, "lowest_mixture_of_other_formulas": [{"formula": "YZn2", "space_group": "Imma", "share_of_atoms": 0.643, "formation_energy_eV_per_atom": -0.453, "structure_is_by_analogy": true}, {"formula": "Y2Au", "space_group": "Pnma", "share_of_atoms": 0.214, "formation_energy_eV_per_atom": -0.709, "structure_is_from": "the Materials Project"}, {"formula": "YAu", "space_group": "Cmcm", "share_of_atoms": 0.143, "formation_energy_eV_per_atom": -0.957, "structure_is_from": "the Materials Project"}], "energy_above_that_mixture_meV_per_atom": 63}, "structure": {"cell": {"a": 3.702, "b": 4.389, "c": 19.272}, "sites": [["Y", "2a", 0, 0, 0], ["Y", "2a", 0, 0, 0.3807], ["Y", "2b", 0, 0.5, 0.1869], ["Au", "2b", 0, 0.5, 0.6246], ["Zn", "2a", 0, 0, 0.5455], ["Zn", "2a", 0, 0, 0.8273], ["Zn", "2b", 0, 0.5, 0.7581]], "relaxed_in": "r²SCAN", "before_relaxation": {"source": "a calculated one from the Alexandria database", "space_group": "Imm2", "cell": {"a": 3.695, "b": 4.461, "c": 19.298}, "sites": [["Y", "2a", 0, 0, 0], ["Y", "2a", 0, 0, 0.3836], ["Y", "2b", 0, 0.5, 0.1888], ["Au", "2b", 0, 0.5, 0.6257], ["Zn", "2a", 0, 0, 0.5463], ["Zn", "2a", 0, 0, 0.8312], ["Zn", "2b", 0, 0.5, 0.7604]]}}, "notes_on_the_results": {"notes": ["The magnetic order is undecided, since the lowest states are too close to rank with confidence. DFT often gives a metal weak moments that the real one lacks, so this one's may not be real."]}, "run_times": {"relaxation_and_ground_state": ["The learned potential PET-MAD, first guess at the structure, which DFT may not use (7 atoms): 15 s on 4 vCPUs (AMD EPYC).", "Our DFT code, r²SCAN single point, 7 runs: from 14 s (7 atoms, 200 k-points, light settings) to 67 s (14 atoms, 96 k-points, spin-polarised, light settings) on 4 vCPUs (Intel Xeon), summing to 4.6 min.", "Our DFT code, r²SCAN single point, 7 runs (spin-polarised): from 19 s (7 atoms, 560 k-points) to 5.5 min (28 atoms, 120 k-points, light settings) on 16 vCPUs (Intel Xeon), summing to 16 min.", "Our DFT code, r²SCAN relaxation, 2 runs (spin-polarised): 42 s (7 atoms, 240 k-points, 5 steps) and 91 s (14 atoms, 280 k-points, 4 steps) on 16 vCPUs (Intel Xeon).", "Our DFT code, r²SCAN single point with band energies (7 atoms, 560 k-points, bands at 294 k-points, spin-polarised): 67 s on 16 vCPUs (Intel Xeon).", "Our DFT code, r²SCAN single point with density of states (7 atoms, 144 k-points, 1,152-point k-mesh for the density of states, spin-polarised): 28 s on 16 vCPUs (Intel Xeon).", "Our DFT code, r²SCAN+SOC single point with density of states (7 atoms, 144 k-points, 1,152-point k-mesh for the density of states): 70 s on 16 vCPUs (Intel Xeon).", "Together these used 5.9 vCPU-hours."]}}